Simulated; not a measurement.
{"formula": "Zr2Pt2AlBi", "space_group": "I-42d", "property": "spin–orbit splittings at the band edges", "method": {"name": "r²SCAN with spin–orbit coupling", "program": "dft", "known_error": "In our tests on 11 semiconductors with no atom heavier than tellurium, r²SCAN's split-off energies were typically 5% under the measured ones (in Carrier and Wei, arXiv:cond-mat/0403409), while its gaps are usually too narrow, and its spin splittings have had only one test against measurement (Sakano et al., arXiv:1205.3005)."}, "notes": ["The bands, and so the gap, were made self-consistent with spin–orbit coupling, with no atom moved.", "Coordinates of k are in the reciprocal axes of the conventional cell.", "The remaining notes are on the crystal's structure and ground state.", "In an intermetallic compound, boride, carbide or silicide of a transition metal, the gap in r²SCAN can be too wide as well as too narrow.", "With spin–orbit coupling a gap in r²SCAN is usually too narrow, so it needn't be nearer the real one than the gap without."], "values": {"r²SCAN_gap_without_the_coupling_eV": 1.1, "r²SCAN_gap_with_the_coupling_eV": 0.97, "valence_top_at": "near k = (0.02, 0, 0)", "conduction_bottom_at": "near k = (0.04, 0.04, 0.02)", "valence_spin_splitting_meV": 6, "valence_spin_splitting_coefficient_α_eV_Å": 0.15, "conduction_spin_splitting_meV": 60, "conduction_spin_splitting_coefficient_α_eV_Å": 0.52}, "structure": {"cell": {"a": 6.366, "c": 12.704}, "sites": [["Zr", "8c", 0, 0, 0.2454], ["Pt", "8d", 0.2289, 0.25, 0.125], ["Al", "4a", 0, 0, 0], ["Bi", "4b", 0, 0, 0.5]], "relaxed_in": "r²SCAN", "starting_structure": "a calculated one from the Open Quantum Materials Database"}, "ground_state": {"method": "r²SCAN", "program": "dft", "energy_above_hull_meV_per_atom": 0, "magnetic_order": "none"}, "notes_on_the_results": {"notes": ["Without the coupling, the valence edge at Γ has three levels within 18 meV. With it, the second pair of levels there lies 10 meV lower than the first, and the third 357 meV lower. The closest fit to one threefold level has a split-off energy of 351 meV. That doesn't count as a value, since without the coupling another level lies 422 meV lower, and the coupling here may be strong enough to mingle the two.", "Without the coupling, the conduction edge isn't a threefold level that lies clear of the other bands, so it gets no split-off energy.", "Spins at the valence edge: the band's two branches lie 6.4 meV apart. The edge lies 0.021 Å⁻¹ from Γ, where time reversal makes them meet, and 1.7 meV higher than the band there. Near Γ they part by 2αk, with a linear coefficient α of 0.15 eV Å across [0 0 1] and next to nothing along it. The spins turn the opposite way to k as k goes round the point, in Dresselhaus's pattern. Their component along any one axis makes up at most 50% of their squared length, with each direction of k weighted by its splitting squared. Rashba's pattern makes up 0% of the spins' squared length, with the same weights.", "Spins at the conduction edge: the band's two branches lie 60 meV apart. The edge lies 0.059 Å⁻¹ from Γ, where time reversal makes them meet, and 12 meV lower than the band there. Near Γ they part by 2αk, with a linear coefficient α of 0.52 eV Å across [0 0 1] and next to nothing along it. The spins turn the opposite way to k as k goes round the point, in Dresselhaus's pattern. Their component along any one axis makes up at most 50% of their squared length, with each direction of k weighted by its splitting squared. Rashba's pattern makes up 0% of the spins' squared length, with the same weights."]}, "run_times": {"this_property": ["r²SCAN+SOC single point with band energies (12 atoms, 32 k-points, with a search for the band edges over many further k-points): 40 s on 16 vCPUs (AMD EPYC)."]}}